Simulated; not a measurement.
{"formula": "NiGaRhO4", "space_group": "P4_122", "property": "refractive index and optical absorption", "method": {"name": "r²SCAN+U by independent particles, moved to HSE06's gap, without excitons, local fields, phonons or spin–orbit coupling", "program": "dft", "known_error": "We have no test on magnets, and in our tests on 54 other crystals with direct gaps over 1.2 eV, it missed the refractive index measured below the gap by 3% on average."}, "notes": ["In a magnet one shift for all transitions is crude, and those within an ion's own shell, which colour many such crystals, are missing.", "The onsets share the error of HSE06's gap. In our tests on 44 magnetic insulators of 3d metals, HSE06 missed the measured gap, mostly an edge of absorption, by 0.7 eV on average, and was usually too wide.", "The remaining notes are on the crystal's structure and ground state.", "In our tests on oxides of divalent Mn or Ni, the gap in r²SCAN with a U was mostly too narrow, by up to 1.8 eV.", "r²SCAN+U can choose the wrong magnetic order, or give one to a crystal that really has none."], "structure": {"cell": {"a": 5.918, "c": 8.356}, "sites": [["Ni", "4a", 0, 0.2412, 0], ["Ga", "4c", 0.2519, 0.2519, 0.375], ["Rh", "4b", 0.5, 0.2446, 0], ["O", "8d", 0.0051, 0.2526, 0.7533], ["O", "8d", 0.2512, 0.4876, 0.9945]], "relaxed_in": "r²SCAN+U (U = 2.4 eV on Ni)", "starting_structure": "a calculated one from the Open Quantum Materials Database"}, "values": {"refractive_index_at_long_wavelengths": 2.22, "electronic_permittivity": 4.91, "refractive_index_at_589_nm": 2.29, "refractive_index_at_589_nm_by_polarisation": {"across c": 2.29, "along c": 2.31}, "birefringence_at_long_wavelengths": 0.013, "birefringence_at_589_nm": 0.02, "abbe_number": 20, "onset_of_direct_absorption_at_1_per_μm_eV": 3.51, "onset_above_band_gap_eV": 0.47, "onset_of_direct_absorption_at_10_per_μm_eV": 3.98, "direct_absorption_at_589_nm_per_μm": 0, "efficiency_of_an_ideal_solar_cell_0.5_μm_thick_by_direct_absorption_percent": 1.5}, "ground_state": {"method": "r²SCAN+U", "program": "dft", "energy_above_hull_meV_per_atom": 0, "magnetic_order": "antiferromagnetic"}, "notes_on_the_results": {"notes": ["Every transition is moved up by 1.52 eV, which makes the least direct gap 3.04 eV, as in HSE06. That is also its band gap.", "The transition across r²SCAN+U's least direct gap is weak: its Kane energy 2|p|²/m is 0.02 eV, as a mean over polarisations (0.00 across c and 0.06 along c). The first transition at that point whose mean Kane energy is 1 eV or more lies 2.13 eV higher.", "Direct absorption that is under 1 per μm, but can still matter in a thick piece, begins at the least direct gap of 3.04 eV.", "Some polarisation reaches 1 per μm at 3.50 eV, and at 3.58 eV all of them do, a spread of 0.08 eV. By axis, it is first reached at 3.50 eV across c and 3.58 eV along c.", "Up to 10 eV, the mean ε₂, smoothed by 0.1 eV, has peaks of 3.4 at 4.4 eV, 6.5 at 7.2 eV and 6.8 at 8.2 eV.", "Sunlight (AM1.5G) offers 1.7 mA/cm² above the band gap of 3.04 eV, of which a film 500 nm thick on a mirror, with no reflection at its front, absorbs 0.6. With only the radiative loss of a perfect absorber with that gap, a film's efficiency would be 1.5%."]}, "run_times": {"this_property": ["HSE06 single point with band energies (56 atoms, 8 k-points, bands at 2 k-points, spin-polarised): 81 s on 32 vCPUs (AMD EPYC).", "r²SCAN+U single point with independent-particle optics (56 atoms, 96 k-points, 48-point k-mesh for the optics, 507 bands, k·p interpolation between the k-points, spin-polarised): 5.6 min on 16 vCPUs (AMD EPYC).", "r²SCAN+U single point with independent-particle optics (56 atoms, 96 k-points, 1 k-point for the optics, 154 empty bands, spin-polarised): 1.9 min on 16 vCPUs (AMD EPYC).", "Together these used 2.7 vCPU-hours."]}}